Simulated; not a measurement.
{"formula": "Ba2Mg3In5", "space_group": "P-4m2", "property": "surface energy and work function", "of": {"face": "(1 0 0)", "terminations": ["BaMgIn3, with BaMg2In2 at 2.43 Å beneath it as cut", "BaMg2In2, with BaMgIn3 at 2.43 Å beneath it as cut"]}, "method": {"name": "r²SCAN on a slab", "program": "dft", "known_error": "In our r²SCAN tests, work functions were 0.2 eV too low on average and up to 0.7 (37 faces of 16 crystals), and five elements' mean surface energies within 21% of measurement; compounds' are untested."}, "notes": ["The surface stress is rough: in our test on one face of a metal, it went from 0.8 to 1.9 N/m with the mesh and the thickness.", "The cut breaks 14.7 Ba–In (3.71 to 3.96 Å), 8.2 Mg–In (2.95 to 3.43 Å), 4.9 Ba–Mg (3.96 to 3.99 Å), 3.3 Mg–Mg (3.43 Å) and 1.6 In–In (2.99 Å) bonds per nm², for the two new faces together.", "The slab's two sides differ, so its energy and stress are their means, and any pair of numbers is in the order of the terminations.", "The slab is bare and stoichiometric. A learned potential (PET-OMat) chose its cut and starting positions, from which r²SCAN relaxed it, with its middle held. A reconstruction may have been missed, and no other thickness was tried."], "caution": "The crystal's structure or ground state is in some doubt; see the notes after the results.", "values": {"mean_surface_energy_J_per_m2": 0.76, "work_function_eV": [3.53, 3.5], "mean_tensile_surface_stress_averaged_over_directions_N_per_m": 0.4, "outer_atoms_move_out_from_slab_middle_A": [{"Ba": -0.05, "Mg": -0.13, "In": 0.02}, {"Ba": -0.13, "Mg": {"least": -0.17, "greatest": 0.08}, "In": {"least": -0.06, "greatest": 0.21}}]}, "structure": {"cell": {"a": 4.857, "c": 12.601}, "sites": [["Ba", "2g", 0, 0.5, 0.2516], ["Mg", "1a", 0, 0, 0], ["Mg", "1b", 0.5, 0.5, 0], ["Mg", "1c", 0.5, 0.5, 0.5], ["In", "1d", 0, 0, 0.5], ["In", "2g", 0, 0.5, 0.6378], ["In", "2g", 0, 0.5, 0.8667]], "relaxed_in": "r²SCAN", "starting_structure": "a calculated one, made by putting other elements into a structure from the Materials Project or the Crystallography Open Database and relaxing it with the learned potential PET-OMat", "slab": {"atoms": 30, "thickness_A": 14.6, "surface_cell": {"a": 4.86, "b": 12.6, "gamma": 90.0}}}, "ground_state": {"method": "r²SCAN", "program": "dft", "energy_above_hull_meV_per_atom": 0, "magnetic_order": "none"}, "notes_on_the_results": {"notes": ["The remaining notes are on the crystal's structure and ground state.", "Learned potentials relaxed some other structures of this formula and put them higher, and DFT didn't calculate them, so one may still be lower."]}, "run_times": {"this_property": ["The learned potential PET-OMat, first guess at the structure, which DFT may not use (10 atoms): 7 s on 4 vCPUs (Intel Xeon).", "The learned potential PET-OMat, screening and relaxations of candidate slabs, 3 runs (at most 112 atoms): from 26 s (1 face) to 3.9 min (13 faces) on 16 vCPUs, summing to 4.8 min.", "r²SCAN relaxation in a fixed cell, 4 runs (cell with vacuum): from 29 s (10 atoms, 64 k-points, 4 steps) to 91 s (40 atoms, 18 k-points, 5 steps) on 16 vCPUs, summing to 3.2 min.", "r²SCAN single point, 7 runs: from 20 s (10 atoms, 864 k-points) to 80 s (20 atoms, 432 k-points) on 16 vCPUs, summing to 6.0 min.", "r²SCAN single point (10 atoms, 144 k-points, cell with vacuum): 72 s on 4 vCPUs (Intel Xeon).", "Together these used 3.8 vCPU-hours.", "These runs were for 4 cuts of its faces together."]}}